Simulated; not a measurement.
{"formula": "LiPuHfS4", "space_group": "Imma", "property": "magnetic ordering temperature, exchange couplings and magnons", "method": {"name": "r²SCAN fit to collinear orders' energies, with a classical Monte Carlo", "program": "The DFT code and UppASD 6.0.2", "known_error": "Our tests had too few crystals with such spins to give its error."}, "notes": ["These values belong to the calculated collinear order, which may well not be the real one, and another order would have others.", "The couplings are from the energies of collinear orders, with the relaxed crystal held. 14 runs were made, in cells of up to 28 atoms. The k-meshes have 30 to 72 points.", "The Curie–Weiss temperature is much rougher than an ordering temperature, and can have the wrong sign where couplings compete.", "With the same couplings, quantum spins S would have mean-field and Curie–Weiss temperatures (S + 1)/S times as large as these classical ones.", "The remaining notes are on the crystal's structure and ground state.", "A partly filled 5f shell has several states in r²SCAN, and a calculation can end in one that is up to 0.1 eV per atom above the lowest, with another gap and another ranking of the magnetic orders.", "r²SCAN puts the filled 5f levels of plutonium too high and the empty ones too low, so the real gap may be much wider than r²SCAN's.", "With spin–orbit coupling a gap in r²SCAN is usually too narrow, so it needn't be nearer the real one than the gap without.", "r²SCAN can choose the wrong magnetic order, or give one to a crystal that really has none."], "caution": "The crystal's structure or ground state is in some doubt; see the notes after the results.", "structure": {"cell": {"a": 7.473, "b": 8.096, "c": 11.077}, "sites": [["Li", "4e", 0, 0.25, 0.6219], ["Pu", "4a", 0, 0, 0], ["Hf", "4c", 0.25, 0.25, 0.25], ["S", "8h", 0, 0.031, 0.2511], ["S", "8i", 0.2489, 0.25, 0.0211]], "relaxed_in": "r²SCAN", "starting_structure": "a calculated one from the Alexandria database"}, "values": {"curie_temperature_K": null}, "ground_state": {"method": "r²SCAN", "program": "dft", "energy_above_hull_meV_per_atom": 29, "magnetic_order": "ferromagnetic", "kind_of_order_is_decided_in_this_method": false}, "notes_on_the_results": {"notes": ["Because of the f moments of Pu, none of the figures below is given as a value.", "They are fitted to E = −Σ J e·e over pairs of unit vectors, so a positive J favours parallel spins. There are 6 couplings, out to 8.1 Å, which take in those of longer bonds. Of the couplings, 2 are too small to tell from none, and taken as none. The fit misses the energies by 0.08 meV per spin, where those energies span 12 meV per spin. The spins are Pu 5.0 μB, by the orders' net moments. Spin–orbit coupling is left out, and the functional describes the f moments of Pu badly, so what follows may be far from the truth.", "The chief couplings in meV, each with the first atom's number of such neighbours: Pu–Pu +5.26 (2 at 4.05 Å), +0.26 (4 at 6.68 Å), +0.30 (4 at 7.81 Å), +0.38 (2 at 8.10 Å).", "All of one atom's couplings add up to: Pu +13.5 meV.", "In the model this order is stable against every small turn, so no spiral, canting or other order lies lower.", "In a classical Monte Carlo (UppASD) it orders at 27 K, against 52 K in mean field. The Curie–Weiss temperature is +52 K for these classical spins.", "Magnons, by UppASD's linear spin-wave theory without anisotropy: their band is 9.4 meV wide, and the stiffness D of ħω = Dq² is 16 meV Å², the geometric mean of three principal values that run from 6.3 to 48. That is an exchange stiffness A of 0.19 pJ/m.", "The remaining notes are on the crystal's structure and ground state.", "The ground state's moments on plutonium are the spins alone, without the orbital moments that spin–orbit coupling brings. The real moments on plutonium, and their order, may be quite different, or they may vanish.", "The magnetic order is undecided, since the lowest states are too close to rank with confidence.", "The gap depends on the order: in r²SCAN and on the same k-points, another state, with opposed spins and no net moment, has a gap that is 0.16 eV wider."]}, "run_times": {"this_property": ["r²SCAN single point, 13 runs (spin-polarised): from 34 s (14 atoms, 72 k-points) to 2.6 min (28 atoms, 30 k-points) on 16 vCPUs (Intel Xeon), summing to 20 min.", "r²SCAN single point (14 atoms, 72 k-points, spin-polarised): 79 s on 4 vCPUs (Intel Xeon).", "UppASD, classical Heisenberg Monte Carlo temperature scan with the model's ground state and spin waves (2 spins and 12 couplings per cell, supercells of some thousands of spins): 14 s on 16 vCPUs (Intel Xeon).", "Together these used 5.4 vCPU-hours."]}}